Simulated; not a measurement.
{"formula": "BeAlSiO4(OH)", "space_group": "P2_1/c", "property": "relaxed structure and ground state", "method": {"name": "AM05", "program": "VASP 6.6.1", "in_general": "The crystal is relaxed with density functional theory in VASP, a plane-wave PAW code, using AM05, a GGA functional, with spin. DFT starts from a learned potential's guess (PET-MAD or PET-OMat) where that lies near the starting structure, and from the starting structure too where the guess goes far. A few collinear magnetic orders are tried wherever a moment survives, and the relaxation keeps the starting symmetry unless such an order lowers it. All this is at 0 K, for perfectly ordered crystals, without zero-point energy, spin–orbit coupling, a Hubbard U or long-range dispersion forces. VASP gives the energies, forces and stresses, and our own optimiser moves the atoms and the cell, with the stress corrected for the finite cutoff."}, "structure": {"cell": {"a": 4.646, "b": 14.393, "c": 4.801, "beta": 100.28}, "sites": [["Be", "4e", 0.0432, 0.1988, 0.3273], ["Al", "4e", 0.4585, 0.555, 0.2485], ["H", "4e", 0.5161, 0.2036, 0.4784], ["Si", "4e", 0.0372, 0.6001, 0.676], ["O", "4e", 0.0282, 0.7002, 0.8432], ["O", "4e", 0.1525, 0.6232, 0.3779], ["O", "4e", 0.2644, 0.5323, 0.8815], ["O", "4e", 0.2887, 0.0528, 0.8995], ["O", "4e", 0.3784, 0.1678, 0.3418]], "relaxed_in": "AM05", "starting_structure": "a measured one from the Crystallography Open Database", "before_relaxation": {"space_group": "P2_1/c", "cell": {"a": 4.634, "b": 14.322, "c": 4.78, "beta": 100.31}, "sites": [["Be", "4e", 0.0429, 0.1994, 0.3259], ["Al", "4e", 0.4571, 0.5553, 0.2488], ["H", "4e", 0.489, 0.198, 0.437], ["Si", "4e", 0.0364, 0.6003, 0.6775], ["O", "4e", 0.0248, 0.6998, 0.8431], ["O", "4e", 0.1521, 0.623, 0.38], ["O", "4e", 0.263, 0.5324, 0.8818], ["O", "4e", 0.2887, 0.0531, 0.8994], ["O", "4e", 0.3794, 0.168, 0.3404]]}}, "values": {"volume_Å3_per_atom": 8.77, "density_g_per_cm3": 3.05, "band_gap_eV": 5.55, "least_direct_gap_eV": 5.7, "magnetic_order": "none"}, "measured": ["Measured at an unlisted temperature: a = 4.634 Å, b = 14.322 Å, c = 4.780 Å and β = 100.31° (Hazen et al., American Mineralogist 71, 977, 1986; COD 9001014). The relaxed volume is 1.2% larger. In the measured cell, the relaxed fractional coordinates put every atom but H within 0.02 Å of its measured place, and every H within 0.23 Å. A measured place of H is often rough, above all where it was found with X-rays, which hardly see H and put it too near the atom that it is bonded to."], "notes_on_the_results": {"notes": ["Relaxed BeAlSiO₄(OH): space group P2_1/c, 36 atoms in the primitive cell, 8.77 Å³ per atom, 3.05 g/cm³", "Neighbours: Be has 4 O (1 at 1.61, 1 at 1.63 and 2 at 1.67 Å) [BeO₄ tetrahedron, angles 104 to 113°]. Al has 6 O at 1.86 to 1.98 Å [AlO₆ octahedron, angles 80 to 99°]. H has 1 O at 0.98 Å, and faces 1 O at 2.14 Å (O–H···O 138°). Si has 4 O (1 at 1.63, 1 at 1.64 and 2 at 1.65 Å) [SiO₄ tetrahedron]. O1 has 1 Si at 1.65 Å and 2 Be at 1.67 Å. O2 has 1 Be at 1.63 Å, 1 Si at 1.65 Å and 1 Al at 1.92 Å. O3 and O4 have 1 Si at 1.63 to 1.64 Å and 2 Al at 1.86 to 1.98 Å. O5 has 1 H at 0.98 Å, 1 Be at 1.61 Å and 1 Al at 1.87 Å. The shortest Be–Si distance is 2.77 Å, Be–Be 2.82 Å, Al–Al 2.86 Å, Be–Al 3.09 Å, Al–Si 3.14 Å and Si–Si 3.33 Å.", "DFT ends in this structure both from the starting structure and from a learned potential's guess.", "Elemental O couldn't be calculated in AM05, so there is no formation energy.", "Magnetism: no moments survive from a start with parallel spins.", "Band gap (AM05): 5.55 eV, indirect, from the zone-boundary point k = (0, 0, 0.5) to Γ. The least direct gap is 5.70 eV, at Γ. Here k is in the reciprocal axes of the conventional cell."]}, "run_times": {"this_calculation": ["The learned potential PET-MAD, first guess at the structure, which DFT may not use (36 atoms): 20 s on 4 vCPUs (AMD EPYC).", "VASP, AM05 single point, 3 runs (36 atoms): from 63 s (16 k-points, spin-polarised, light settings) to 2.0 min (72 k-points) on 32 vCPUs, summing to 4.7 min.", "The learned potential PET-OMat, finite-difference Hessian to precondition DFT's relaxation, 2 runs (36 atoms): 15 s each on 4 vCPUs (AMD EPYC).", "VASP, AM05 relaxation, 2 runs (36 atoms): 2.8 min (12 k-points, 12 steps) and 4.6 min (16 k-points, 7 steps) on 32 vCPUs (AMD EPYC).", "VASP, AM05 single point with band energies (36 atoms, 30 k-points, bands at 102 k-points): 6.6 min on 32 vCPUs (AMD EPYC).", "Together these used 10 vCPU-hours."]}}